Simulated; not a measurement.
{"formula": "SrMgCu2Si2", "space_group": "P-3m1", "property": "electric field gradients and quadrupole couplings", "method": {"name": "r²SCAN", "program": "dft", "known_error": "In our tests on 74 crystals, 83 quadrupole couplings of various elements lay typically 10% from the measured ones, and within 25% four times in five, though small ones can be far off."}, "notes": ["The gradients are for atoms at rest. Vzz is the tensor's principal value of largest size. A coupling is the size of eQVzz/h, for the isotope's tabulated quadrupole moment Q (Stone, IAEA, INDC(NDS)-0833, 2021)."], "caution": "Some of these results are doubtful; see the notes after them.", "structure": {"cell": {"a": 4.161, "c": 7.303}, "sites": [["Sr", "1a", 0, 0, 0], ["Mg", "1b", 0, 0, 0.5], ["Cu", "2d", "1/3", "2/3", 0.3335], ["Si", "2d", "1/3", "2/3", 0.7022]], "relaxed_in": "r²SCAN", "starting_structure": "a calculated one from the Alexandria database"}, "values": {"sites": {"Sr": {"Vzz_1e21_V_per_m2": -1.68, "asymmetry": 0.0, "isotope": "87Sr", "quadrupole_coupling_size_MHz": 12.4, "highest_NQR_line_MHz": 2.07}, "Mg": {"Vzz_1e21_V_per_m2": 0.46, "asymmetry": 0.0, "isotope": "25Mg", "quadrupole_coupling_size_MHz": 2.2, "highest_NQR_line_MHz": 0.66}, "Cu": {"Vzz_1e21_V_per_m2": 3.46, "asymmetry": 0.0, "Vzz_axis": "along c (towards a neighbouring Si)", "isotope": "63Cu", "quadrupole_coupling_size_MHz": 18.4, "highest_NQR_line_MHz": 9.2}, "Si": {"Vzz_1e21_V_per_m2": 3.4, "asymmetry": 0.0}}}, "ground_state": {"method": "r²SCAN", "program": "dft", "energy_above_hull_meV_per_atom": 86, "magnetic_order": "none"}, "notes_on_the_results": {"notes": ["By Löwdin's projections, Cu's d orbitals hold 9.71 electrons, and dxy + dx²−y² − (dxz + dyz)/2 − dz² is −0.02, with z along the axis of Vzz. These counts move charge from anions to cations, so they compare only between sites with like neighbours, and to about 0.03 electron. A positive imbalance makes Vzz more positive, but uneven p orbitals, which aren't counted, often outweigh it.", "At Sr, Mg and Si, a coarser mesh of k-points may change the gradient by up to a quarter, or by 0.04 × 10²¹ V/m² where it is small."]}, "run_times": {"this_property": ["r²SCAN single point with electric field gradients (6 atoms, 4,400 k-points): 22 s on 16 vCPUs (Intel Xeon).", "r²SCAN single point with electric field gradients (6 atoms, 2,025 k-points): 28 s on 4 vCPUs (Intel Xeon).", "r²SCAN single point (6 atoms, 972 k-points): 21 s on 4 vCPUs (Intel Xeon).", "Together these used 9.1 vCPU-minutes."]}}